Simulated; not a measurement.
{"formula": "RbTh2(PO4)3", "space_group": "C2/c", "property": "phonon spectrum", "method": {"name": "harmonic phonons by finite displacements in r²SCAN", "program": "Our DFT code for the forces and phonopy 4.13 for the interpolation, with our own scripts for the force constants and sums", "known_error": "In our tests of r²SCAN, 11 of 136 crystals with a measured structure had an imaginary mode, and in 7 crystals whose lowest mode was at 20i to 73i cm⁻¹, VASP's lay within 9 cm⁻¹ of it."}, "notes": ["The force constants are from frozen waves at 6 distinct wavevectors, on a superlattice that is at least 13 Å across.", "The LO–TO splitting is from Born charges and ε∞ found by perturbation theory in our DFT code with r²SCAN.", "The optical frequencies at Γ are without the shift of the longitudinal modes.", "The zone's boundary is listed only where a wave doubles the cell.", "The dispersion's lines are in the reciprocal axes of the conventional cell, and run from Γ up to the wave that doubles the primitive cell. A point with * is interpolated, which is least sure for the lowest branches, and can make a real mode imaginary. At ζ = 0 the longitudinal modes have their shift for that direction. Only the lowest and the highest modes are listed, and … stands for the rest.", "A negative frequency is an imaginary one.", "Wavevectors q are in the reciprocal axes of the conventional cell.", "The vibrations are calculated without spin–orbit coupling, which can shift them with such heavy atoms.", "The remaining notes are on the crystal's structure and ground state.", "The gap in r²SCAN is typically 20 to 30% too narrow, by our tests."], "caution": "Some of these results are doubtful; see the notes after them.", "values": {"has_imaginary_modes": true, "most_imaginary_frequency_cm-1": -19, "most_imaginary_at": "q = (1/2, 1/2, 0)", "highest_frequency_cm-1": 1189, "optical_frequencies_at_gamma_cm-1": [-14, 36, 60, 80, 81, 82, 85, 93, 99, 102, 104, 104, 113, 117, 129, 137, 142, 148, 151, 162, 164, 168, 172, 177, 180, 182, 182, 188, 191, 196, 206, 207, 213, 215, 218, 218, 227, 230, 236, 238, 244, 244, 250, 258, 259, 261, 263, 273, 286, 289, 294, 371, 377, 380, 402, 408, 417, 443, 452, 463, 477, 490, 496, 521, 526, 532, 546, 546, 551, 557, 559, 566, 569, 576, 577, 600, 611, 621, 622, 627, 638, 930, 931, 933, 946, 947, 962, 965, 968, 976, 979, 993, 1002, 1006, 1019, 1042, 1056, 1065, 1065, 1072, 1081, 1081, 1083, 1116, 1142], "highest_longitudinal_frequency_at_gamma_cm-1": 1189, "frequencies_at_zone_boundary_cm-1": {"q = (1/2, 1/2, 0)": [-19, 36, 61, 62, 72, 84, 90, 93, 102, 103, 111, 111, 114, 119, 119, 120, 124, 129, 136, 137, 144, 148, 155, 156, 161, 162, 166, 171, 176, 191, 193, 196, 197, 205, 208, 215, 217, 218, 224, 225, 230, 234, 237, 244, 256, 256, 262, 262, 269, 273, 280, 287, 305, 319, 368, 378, 389, 390, 418, 418, 446, 448, 461, 464, 491, 493, 532, 540, 543, 544, 545, 553, 553, 557, 566, 569, 578, 579, 608, 611, 615, 622, 631, 634, 928, 931, 943, 943, 961, 963, 966, 968, 973, 975, 995, 998, 1006, 1026, 1039, 1040, 1045, 1053, 1076, 1077, 1112, 1121, 1180, 1182], "q = (1, 0, 0)": [-12, 36, 38, 47, 58, 69, 83, 84, 86, 86, 87, 96, 97, 100, 108, 111, 118, 131, 131, 141, 142, 151, 157, 164, 170, 176, 177, 179, 180, 184, 185, 186, 204, 208, 209, 210, 218, 219, 224, 234, 236, 237, 239, 247, 248, 251, 261, 262, 264, 271, 274, 291, 293, 314, 373, 374, 387, 405, 405, 415, 442, 454, 461, 470, 495, 502, 521, 525, 538, 547, 551, 557, 557, 561, 565, 568, 569, 577, 606, 613, 617, 628, 632, 645, 932, 934, 937, 942, 946, 967, 970, 972, 977, 984, 1003, 1004, 1009, 1015, 1042, 1052, 1072, 1076, 1077, 1079, 1094, 1104, 1138, 1144], "q = (1, 0, 1/2)": [22, 22, 60, 60, 64, 64, 70, 70, 82, 82, 93, 93, 106, 106, 109, 109, 121, 121, 134, 134, 153, 153, 157, 157, 173, 173, 182, 182, 193, 193, 199, 199, 203, 203, 205, 205, 218, 218, 224, 224, 233, 233, 245, 245, 247, 247, 255, 255, 263, 263, 281, 281, 293, 293, 376, 376, 390, 390, 415, 415, 447, 447, 471, 471, 493, 493, 523, 523, 544, 544, 551, 551, 566, 566, 568, 568, 574, 574, 605, 605, 628, 628, 632, 632, 932, 932, 943, 943, 968, 968, 969, 969, 979, 979, 1007, 1007, 1024, 1024, 1050, 1050, 1065, 1065, 1075, 1075, 1084, 1084, 1137, 1137], "q = (1/2, 1/2, 1/2)": [24, 24, 69, 72, 78, 82, 91, 93, 94, 102, 104, 109, 116, 116, 122, 124, 126, 129, 133, 140, 145, 149, 151, 156, 160, 168, 176, 180, 184, 190, 193, 196, 202, 202, 204, 206, 211, 216, 218, 227, 229, 235, 239, 244, 253, 257, 258, 260, 269, 269, 286, 290, 295, 301, 372, 373, 394, 395, 413, 415, 451, 452, 455, 461, 491, 494, 536, 540, 542, 543, 545, 549, 555, 563, 566, 567, 580, 580, 604, 615, 622, 626, 626, 636, 934, 936, 942, 947, 957, 960, 969, 970, 972, 972, 997, 999, 1014, 1016, 1035, 1036, 1046, 1048, 1076, 1077, 1125, 1144, 1150, 1166], "q = (0, 0, 1/2)": [24, 24, 54, 54, 61, 61, 75, 75, 86, 86, 102, 102, 105, 105, 109, 109, 120, 120, 133, 133, 139, 139, 164, 164, 164, 164, 178, 178, 194, 194, 197, 197, 204, 204, 206, 206, 212, 212, 221, 221, 238, 238, 246, 246, 253, 253, 261, 261, 270, 270, 275, 275, 305, 305, 376, 376, 389, 389, 415, 415, 446, 446, 464, 464, 500, 500, 524, 524, 541, 541, 552, 552, 560, 560, 567, 567, 578, 578, 613, 613, 622, 622, 636, 636, 930, 930, 946, 946, 965, 965, 972, 972, 978, 978, 999, 999, 1015, 1015, 1040, 1040, 1070, 1070, 1079, 1079, 1111, 1111, 1126, 1126]}, "dispersion_cm-1": {"(ζ, 0, 0)": {"ζ = 0": [-8, 0, 0, 0, 36, 60, 80, 81, 82, 85, 93, 99, 102, 104, 106, 113, 117, "…", 1081, 1081, 1116, 1136, 1145], "ζ = 1/2*": [-10, 23, 30, 36, 52, 62, 77, 80, 84, 86, 91, 93, 101, 104, 107, "…", 1078, 1086, 1111, 1137, 1145], "ζ = 1": [-12, 36, 38, 47, 58, 69, 83, 84, 85, 86, 87, 96, 97, 100, 108, "…", 1079, 1094, 1104, 1138, 1144]}, "(0, ζ, 0)": {"ζ = 0": [-14, 0, 0, 0, 36, 60, 80, 81, 82, 85, 93, 99, 102, 104, 104, 113, 117, "…", 1081, 1083, 1116, 1142, 1189], "ζ = 1/2*": [-20, 36, 59, 61, 77, 83, 89, 93, 99, 103, 109, 112, 115, 118, 119, "…", 1077, 1111, 1121, 1179, 1182], "ζ = 1": [-12, 36, 38, 47, 58, 69, 83, 84, 85, 86, 87, 96, 97, 100, 108, "…", 1079, 1094, 1104, 1138, 1144]}, "(0, 0, ζ)": {"ζ = 0": [0, 0, 0, 7, 36, 60, 80, 82, 82, 85, 93, 99, 102, 104, 104, 116, 117, "…", 1081, 1081, 1116, 1133, 1142], "ζ = 1/4*": [13, 28, 32, 34, 54, 65, 74, 78, 81, 88, 91, 99, 101, 107, 107, "…", 1082, 1087, 1119, 1131, 1133], "ζ = 1/2": [24, 24, 54, 54, 61, 61, 75, 75, 86, 86, 102, 102, 105, 105, 109, 109, 120, 120, 133, 133, 139, 139, 164, 164, 164, 164, 178, 178, 194, 194, "…", 1040, 1040, 1070, 1070, 1079, 1079, 1111, 1111, 1126, 1126]}}, "density_of_states": {"bin_width_cm-1": 100, "percent_of_modes": [9, 20, 19, 5, 7, 11, 6, 0, 0, 10, 9, 3], "percent_imaginary": 0.4}, "mean_frequency_cm-1": null, "zero_point_energy_meV_per_atom": null, "vibrational_entropy_J_per_K_mol_atoms": null, "isochoric_heat_capacity_J_per_K_mol_atoms": null}, "structure": {"cell": {"a": 17.826, "b": 6.913, "c": 8.164, "beta": 102.45}, "sites": [["Rb", "4e", 0, 0.0947, 0.25], ["Th", "8f", 0.1542, 0.4067, 0.0331], ["P", "4e", 0, 0.5957, 0.25], ["P", "8f", 0.1915, 0.0899, 0.6822], ["O", "8f", 0.0264, 0.2841, 0.9099], ["O", "8f", 0.0715, 0.47, 0.2443], ["O", "8f", 0.1444, 0.0953, 0.1517], ["O", "8f", 0.1547, 0.2546, 0.5697], ["O", "8f", 0.2035, 0.1518, 0.8701], ["O", "8f", 0.224, 0.4496, 0.3302]], "relaxed_in": "r²SCAN", "starting_structure": "a calculated one from the Materials Project"}, "ground_state": {"method": "r²SCAN", "program": "our DFT code", "energy_above_hull_meV_per_atom": 0, "magnetic_order": "none"}, "notes_on_the_results": {"notes": ["There are imaginary modes at 3 of the 6 wavevectors that were calculated. The lowest calculated mode is 19i cm⁻¹ at q = (1/2, 1/2, 0). It has 97% of its kinetic energy on Rb. Rb moves furthest. So the crystal would probably distort at 0 K, unless zero-point motion prevents it. Heat can make such a structure stable, which harmonic phonons can't show.", "The sums over the modes don't count as values, since they need every mode to be real. With every imaginary mode, which is 0.4% of all, taken as a real one of the same size, the sums over the zone give a mean frequency of 457 cm⁻¹, a zero-point energy of 84.9 meV per atom, and at 298 K an entropy of 19.4 and a heat capacity of 16.9 J/(K·mol of atoms). The lowest gap in the spectrum runs from 327 to 368 cm⁻¹."]}, "run_times": {"this_property": ["Our DFT code, r²SCAN single point, 248 runs: from 14 s (36 atoms, 48 k-points) to 1.7 min (72 atoms, 24 k-points) on 16 vCPUs, summing to 2.7 h.", "Our DFT code, r²SCAN DFPT permittivity and Born charges with their ground state (36 atoms, 30 k-points, further k-points of its own for the field's response): 33 s on 16 vCPUs (Intel Xeon).", "phonopy, phonon spectrum and thermal properties from given force constants (36 atoms): 25 s on 4 vCPUs (AMD EPYC).", "phonopy, phonon density of states from given force constants (36 atoms): 9 s on 4 vCPUs (AMD EPYC).", "phonopy, phonon dispersion from given force constants (36 atoms): 2 s on 4 vCPUs (AMD EPYC).", "Together these used 44 vCPU-hours."]}}